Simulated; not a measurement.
{"formula": "CsRbNbI6", "space_group": "C2", "property": "refractive index and optical absorption", "method": {"name": "r²SCAN+rVV10 by independent particles, moved to HSE06's gap, without excitons, local fields, phonons or spin–orbit coupling", "program": "dft", "known_error": "We have no test on magnets, and in our tests on 54 other crystals with direct gaps over 1.2 eV, it missed the refractive index measured below the gap by 3% on average."}, "notes": ["Spin–orbit coupling, which is left out, may change the gap and this spectrum.", "The onsets share the error of HSE06's gap. In our one test on a magnet of a 4d or 5d metal HSE06's gap was about 2 eV wider than the measured one, and in 44 magnetic insulators of 3d metals it missed by 0.7 eV on average.", "The remaining notes are on the crystal's structure and ground state.", "Without a U, the gap in r²SCAN+rVV10 of a compound with moments on an open d shell can be several times too narrow.", "r²SCAN+rVV10 can choose the wrong magnetic order, or give one to a crystal that really has none."], "caution": "Some of these results are doubtful; see the notes after them.", "values": {"refractive_index_at_long_wavelengths": 2.1, "electronic_permittivity": 4.4, "refractive_index_at_589_nm": 2.58, "refractive_index_at_589_nm_by_polarisation": {"nearly perpendicular to the ab plane": 2.28, "along b": 2.69, "at 4° from a": 2.75}, "birefringence_at_long_wavelengths": 0.065, "birefringence_at_589_nm": 0.47, "abbe_number": null, "onset_of_direct_absorption_at_1_per_μm_eV": 1.41, "onset_above_band_gap_eV": 0.13, "onset_of_direct_absorption_at_10_per_μm_eV": 2.22, "direct_absorption_at_589_nm_per_μm": 2.3, "efficiency_of_an_ideal_solar_cell_0.5_μm_thick_by_direct_absorption_percent": 24.3}, "structure": {"cell": {"a": 9.246, "b": 12.143, "c": 7.682, "beta": 95.88}, "sites": [["Cs", "2a", 0, 0, 0], ["Rb", "2b", 0, 0.7514, 0.5], ["Nb", "2b", 0, 0.3298, 0.5], ["I", "4c", 0.1676, 0.4931, 0.6805], ["I", "4c", 0.1757, 0.1702, 0.684], ["I", "4c", 0.1789, 0.3261, 0.2215]], "relaxed_in": "r²SCAN+rVV10", "starting_structure": "a calculated one from the Alexandria database"}, "ground_state": {"method": "r²SCAN+rVV10", "program": "dft", "energy_above_hull_meV_per_atom": 111, "magnetic_order": "ferromagnetic", "kind_of_order_is_decided_in_this_method": false}, "notes_on_the_results": {"notes": ["Every transition is moved up by 0.94 eV, which makes the least direct gap 1.30 eV, as in HSE06. That is also its band gap, to within 0.02 eV.", "The transition across r²SCAN+rVV10's least direct gap, at Γ, is forbidden or nearly so: its Kane energy 2|p|²/m is under 0.01 eV. The first transition at that point whose mean Kane energy is 1 eV or more lies 3.00 eV higher.", "Some polarisation reaches 1 per μm at 1.39 eV, and at 1.49 eV all of them do, a spread of 0.10 eV. The first polarisation lies at 18° from a and the last nearly perpendicular to the ab plane, 67° apart.", "Up to 8 eV, the mean ε₂, smoothed by 0.1 eV, has 5 peaks, of which the lowest in energy and the most prominent are 0.51 at 1.5 eV, 3.1 at 2.9 eV, 2.9 at 5.2 eV and 4.2 at 6.5 eV.", "Light of 589 nm lies above the direct gap, so the index there is the real part of a complex one, which we haven't tested and which can change fast with the wavelength. The mean index doesn't rise from 656 nm to 486, where it is 2.30 and 2.07, so it has no Abbe number.", "Sunlight (AM1.5G) offers 36.2 mA/cm² above the band gap of 1.28 eV, of which a film 500 nm thick on a mirror, with no reflection at its front, absorbs 26.9. With only the radiative loss of a perfect absorber with that gap, a film's efficiency would be 24.3%. That is as uncertain as the absorption near the edge.", "The shift exceeds the gap that it corrects, so the strength of the absorption near the edge is uncertain. Where that absorption is strong, the index is uncertain too, even at long wavelengths. In a magnet one shift for all transitions is crude, and those within an ion's own shell, which colour many such crystals, are missing. If p, d or f levels of I form a band edge, spin–orbit coupling mixes them, which can brighten a weak or forbidden transition, though not one that parity forbids, and can shrink the spread between polarisations.", "The remaining notes are on the crystal's structure and ground state.", "The crystal's relaxation began in space group P312 with 9 atoms in the primitive cell, and didn't keep that symmetry.", "The magnetic order is undecided, since the lowest states are too close to rank with confidence."]}, "run_times": {"this_property": ["HSE06 single point with band energies (9 atoms, 3×3×3 k-mesh, bands at 6 k-points, spin-polarised): 81 s on 16 vCPUs (AMD EPYC).", "r²SCAN+rVV10 single point with independent-particle optics (9 atoms, 84 k-points, 142 bands, k·p interpolation between the k-points, spin-polarised): 48 s on 16 vCPUs (AMD EPYC).", "r²SCAN+rVV10 single point with independent-particle optics (9 atoms, 84 k-points, 1 k-point for the optics, 19 empty bands, spin-polarised): 1.7 min on 16 vCPUs (Intel Xeon).", "Together these used 62 vCPU-minutes."]}}